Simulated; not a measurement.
{"formula": "Mg4Pd15Te", "space_group": "P4/mmm", "property": "relaxed structure and formation energy", "method": {"name": "r²SCAN", "program": "dft", "known_error": "On alloys and other crystals with few anions or none in our tests, it missed measured formation enthalpies by 0.05 eV per atom and volumes by 1.5% on average. Its competing phases and elements may have used any of our builds. Put on one zero, their energies agreed within 0.13 meV per atom in nine of ten, but about one magnetic run in fifty ended in another state."}, "notes": ["A learned potential took the relaxation's first steps, and DFT finished it. No distortion of lower symmetry was looked for, except any that an order of spins or orbitals brings, so the crystal may be unstable against one.", "The values with spin–orbit coupling rest on a further run, with no atom moved. All the others leave it out.", "The hull is built from a list of measured and predicted phases of these elements, in the same method. Most of those were relaxed by a learned potential and then loosely by DFT, which in a few left the potential's cell as it was.", "In our tests the cohesive energies of 22 transition metals missed by 0.4 eV per atom on average, and a compound carries its elements' errors in proportion.", "The states at the Fermi level are averaged over about 0.1 eV.", "A label such as Mg1 counts that element's sites, in the structure's order.", "The formation energy is relative to hcp Mg, fcc Pd (ferromagnetic in r²SCAN, unlike the real metal; the moments lower that metal by about 10 meV per Pd atom) and trigonal Te.", "Our list of phases has no other structure of this formula, so none was compared."], "structure": {"cell": {"a": 3.957, "c": 19.763}, "sites": [["Mg", "2g", 0, 0, 0.2053], ["Mg", "2g", 0, 0, 0.4012], ["Pd", "1c", 0.5, 0.5, 0], ["Pd", "2e", 0, 0.5, 0.5], ["Pd", "2h", 0.5, 0.5, 0.2041], ["Pd", "2h", 0.5, 0.5, 0.4022], ["Pd", "4i", 0, 0.5, 0.1046], ["Pd", "4i", 0, 0.5, 0.3034], ["Te", "1a", 0, 0, 0]], "relaxed_in": "r²SCAN", "before_relaxation": {"source": "a calculated one from the Alexandria database", "space_group": "P4/mmm", "cell": {"a": 3.992, "c": 19.958}, "sites": [["Mg", "2g", 0, 0, 0.2053], ["Mg", "2g", 0, 0, 0.4012], ["Pd", "1c", 0.5, 0.5, 0], ["Pd", "2e", 0, 0.5, 0.5], ["Pd", "2h", 0.5, 0.5, 0.2034], ["Pd", "2h", 0.5, 0.5, 0.4016], ["Pd", "4i", 0, 0.5, 0.1039], ["Pd", "4i", 0, 0.5, 0.303], ["Te", "1a", 0, 0, 0]]}}, "values": {"formation_energy_eV_per_atom": -0.414, "energy_above_hull_meV_per_atom": 35, "cohesive_energy_eV_per_atom": 3.94, "band_gap_eV": 0.0, "states_at_fermi_level_per_eV_per_atom": 0.82, "unenhanced_sommerfeld_coefficient_mJ_per_K2_per_mol_of_atoms": 1.93, "density_g_per_cm3": 9.77, "volume_Å3_per_atom": 15.47, "magnetic_order": "none", "formation_energy_with_spin_orbit_eV_per_atom": -0.409, "band_gap_with_spin_orbit_eV": 0.0, "states_at_fermi_level_with_spin_orbit_per_eV_per_atom": 0.82, "dimensions_of_bonding": 3, "is_polar": false, "nearest_neighbours_Å": {"Mg–Pd": 2.77, "Pd–Pd": 2.77, "Pd–Te": 2.8}, "neighbours": {"Mg1 and Mg2": "12 Pd at 2.77 to 2.81 Å [cuboctahedron]", "Pd1": "4 Te at 2.80 Å and 8 Pd at 2.86 Å", "Pd2, Pd3 and Pd4": "8 Pd at 2.77 to 2.80 Å and 4 Mg at 2.78 to 2.80 Å [cuboctahedron]", "Pd5": "8 Pd (2 at 2.79, 4 at 2.80 and 2 at 2.86 Å), 2 Mg at 2.81 Å and 2 Te at 2.86 Å", "Pd6": "4 Mg at 2.77 Å and 8 Pd (2 at 2.78, 2 at 2.79 and 4 at 2.80 Å) [cuboctahedron]", "Te": "12 Pd (4 at 2.80 and 8 at 2.86 Å) [TePd₁₂ cuboctahedron]"}, "shortest_distances_of_other_pairs_Å": {"Mg–Mg": 3.87}, "lowest_mixture_of_other_formulas": [{"formula": "MgPd3", "space_group": "I4/mmm", "share_of_atoms": 0.5, "formation_energy_eV_per_atom": -0.471, "structure_is_from": "the Materials Project"}, {"formula": "MgPd5Te", "space_group": "P4/mmm", "share_of_atoms": 0.35, "formation_energy_eV_per_atom": -0.465, "structure_is_from": "OQMD"}, {"formula": "MgPd5", "space_group": "Cmmm", "share_of_atoms": 0.15, "formation_energy_eV_per_atom": -0.334, "structure_is_from": "Alexandria"}], "energy_above_that_mixture_meV_per_atom": 35}, "notes_on_the_results": {"notes": ["Through its 4 Te, Pd1 shares edges with 12 Pd, and corners with 20 Pd (Pd–Te–Pd 119 to 180°). Through its 2 Te, Pd5 shares edges with 3 Pd, and corners with 16 Pd (Pd–Te–Pd 59 to 180°). That count leaves out Mg.", "No lower state came from starting with parallel or opposed spins. The first, coarse run had moments, which died in the relaxation."]}, "run_times": {"relaxation_and_ground_state": ["The learned potential PET-MAD, first guess at the structure, which DFT may not use (20 atoms): 7 s on 4 vCPUs (AMD EPYC).", "r²SCAN single point, 19 runs (20 atoms): from 16 s (128 k-points, light settings) to 41 s (98 k-points, spin-polarised, light settings) on 4 vCPUs (Intel Xeon), summing to 9.1 min.", "r²SCAN single point, 6 runs: from 11 s (20 atoms, 98 k-points, spin-polarised, light settings) to 80 s (40 atoms, 64 k-points, spin-polarised, light settings) on 16 vCPUs (Intel Xeon), summing to 3.3 min.", "r²SCAN relaxation, 3 runs (20 atoms): from 23 s to 30 s (both of those: 128 k-points, spin-polarised, 5 steps) on 16 vCPUs (Intel Xeon), summing to 78 s.", "r²SCAN single point with band energies (20 atoms, 144 k-points, bands at 96 k-points): 17 s on 16 vCPUs (Intel Xeon).", "r²SCAN single point with density of states (20 atoms, 98 k-points, 784-point k-mesh for the density of states): 25 s on 16 vCPUs (Intel Xeon).", "r²SCAN+SOC single point with density of states (20 atoms, 98 k-points, 784-point k-mesh for the density of states): 1.7 min on 16 vCPUs (Intel Xeon).", "Together these used 2.5 vCPU-hours."]}}